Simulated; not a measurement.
{"formula": "Na4MoO2N2", "space_group": "P-1", "property": "band gap", "method": {"name": "HSE06, without phonons or spin–orbit coupling, but for the values that name the coupling", "program": "dft", "known_error": "In our tests on 25 oxides of early transition metals to which it gave 2 to 4 eV, HSE06 missed the measured gap, mostly an edge of absorption, by 0.4 eV on average, and was usually too wide."}, "notes": ["Coordinates of k are in the reciprocal axes of the conventional cell."], "values": {"band_gap_eV": 3.49, "gap_type": "indirect", "valence_top_at": "zone-boundary point k = (0.5, 0.5, 0.5)", "conduction_bottom_at": "Γ", "least_direct_gap_eV": 3.56, "least_direct_gap_at": "Γ", "band_gap_with_spin_orbit_eV": 3.49}, "structure": {"cell": {"a": 5.844, "b": 5.868, "c": 8.808, "alpha": 82.9, "beta": 71.77, "gamma": 68.94}, "sites": [["Na", "2i", 0.0205, 0.2612, 0.4422], ["Na", "2i", 0.1102, 0.7226, 0.1832], ["Na", "2i", 0.2591, 0.2384, 0.0165], ["Na", "2i", 0.445, 0.2418, 0.5988], ["Mo", "2i", 0.3413, 0.7199, 0.7626], ["O", "2i", 0.1407, 0.5162, 0.8141], ["O", "2i", 0.3477, 0.8434, 0.9468], ["N", "2i", 0.2054, 0.9622, 0.6376], ["N", "2i", 0.3446, 0.4559, 0.3535]], "relaxed_in": "r²SCAN", "starting_structure": "a calculated one from the Materials Project"}, "ground_state": {"method": "r²SCAN", "program": "dft", "energy_above_hull_meV_per_atom": 0, "band_gap_eV": 2.71, "magnetic_order": "none"}, "notes_on_the_results": {"notes": ["Spin–orbit coupling doesn't change the gap in r²SCAN on this structure, and so is taken not to change HSE06's."]}, "run_times": {"this_property": ["HSE06 single point with band energies (18 atoms, 40 k-points, bands at 4 k-points): 18 s on 16 vCPUs (AMD EPYC).", "r²SCAN+SOC single point with band energies (18 atoms, 32 k-points, with a search for the band edges over many further k-points): 15 s on 16 vCPUs (AMD EPYC).", "Together these used 8.8 vCPU-minutes.", "Of these, the runs added for a study of the band edges with spin–orbit coupling (methods run: r²SCAN+SOC) used 4.0 vCPU-minutes.", "A calculation may also rest on runs that weren't added for it."]}}